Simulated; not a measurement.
{"material": "amorphous Sc₀.₇Si₀.₃O₁.₆₅ on InGaAs₂", "family": "amorphous insulators on silicon, germanium and other cubic channels", "design": {"channel": "InGaAs2", "host": "Sc", "guest": "Si", "share": 0.3, "nitrogen": 0}, "what": "one periodic stack of amorphous Sc₀.₇Si₀.₃O₁.₆₅ and InGaAs₂(001), with two interfaces", "formula": "Ga24In24Sc40As40O106Si17", "method": "A stack is periodic, with two abrupt interfaces on InGaAs₂(001), and has no native oxide, interlayer, hydrogen or fixed charge. Both of the channel's faces end in Ga and In. The insulator has just enough extra anions to take the electrons of the faces' cut bonds. The channel is an unstrained, ordered cell of eight atoms, and not a random alloy. The insulator was melted and quenched between the faces by the learned potential PET-MAD, with every mass set to 25 u, under restraints that keep the channel whole, its back bonds free of anions, the anions apart and the film unpolarised. Then r²SCAN relaxed it for up to about eight steps at one k-point, with the channel's inner planes held, and lined up the two sides by the potentials at their atoms. The insulator's edges are medians over 6 cells of the glass alone, which PET-MAD quenched and r²SCAN relaxed. They are from PBE0 with 1/ε∞ of exact exchange, in one snapshot of PET-MAD's zero-point and 300 K vibrations. The channel's edges are HSE06's at r²SCAN's lattice, with the valence edge raised as spin–orbit coupling raises r²SCAN's. The code is our DFT code, but for the channel's lattice and spin–orbit shift and the glass's ε∞, which are VASP's.", "check_against_measurements": {"summary": "This method failed its check, against internal photoemission from one group on 12 channels and photoemission from seven groups on silicon. Between channels, a change in the insulator's conduction edge over the channel's valence edge was 0.68 eV off (root mean square), where 0.5 was allowed and predicting no change gives 0.70. A change of insulator was 0.69 eV off for electrons, against 0.64, and 0.87 for holes, against 0.92. Without silica, both were about twice as far off as predicting no change. Against internal photoemission, the conduction edges of insulators other than silica lay 0.5 eV too low on silicon, on average, and 0.5 eV too high on germanium. Barriers for holes were 0.7 eV too high on average, and Al₂O₃'s and HfO₂'s on silicon 0.9 to 2.3 eV too high. Nine of the alloy channels weren't compared, SiGe among them. The channel's gap, which the barrier for electrons subtracts, is unchecked, as are the density, the permittivity and the bonds.", "properties": {}}, "caveats": ["The potential feels no long-range field, and it sets where the ions near the interface end up, and so the interface's dipole. Melting eight pairs again in r²SCAN moved their mean barriers by up to 0.7 eV, and the standard errors leave that out.", "A stack has a gap if r²SCAN gives it over 0.3 eV at its one k-point. The others are averaged in, and the mean is unsound if they are the majority.", "By our own rule, a cell is partly crystallised if its cations' strongest Bragg peak is over half a perfect crystal's. Glassy ones have 0.15 to 0.4 of it, and some lie between.", "The hybrid's gaps of these glasses can miss those of real films by about 2 eV either way. Silica's is 9.9 eV against a measured 8.9 (Afanas'ev and Stesmans, 2000)."], "this_stack": {"electron_barrier_ev": 3.306, "hole_barrier_ev": 3.014, "r2scan_gap_at_one_k_point_ev": 1.408}, "mean_of_all_stacks": {"electron_barrier_ev": 3.432, "hole_barrier_ev": 2.887, "percent_with_a_gap": 100.0}, "partly_crystallised": false, "strongest_bragg_peak_of_the_cations": 0.216, "mean_atom_of_the_channel_faces": {"bonds_to_insulator_anions": 2.25, "bonds_to_insulator_cations": 0.312, "bonds_along_the_face": 0.0, "share_with_under_four_bonds": 0.062}, "largest_force_left_ev_angstrom": 0.299, "quench_ps": 13.8, "structure_from_learned_potential": {"lattice_angstrom": [[11.782, 0.0, 0.0], [0.0, 11.782, 0.0], [0.0, 0.0, 32.721]], "sites_fractional": [["Ga", 0.9976, 0.0009, 0.4511], ["In", 0.2636, 0.2844, 0.4484], ["Ga", 0.9794, 0.5089, 0.4505], ["In", 0.2923, 0.7747, 0.4539], ["Ga", 0.4974, 0.9927, 0.4367], ["In", 0.7873, 0.2845, 0.4485], ["Ga", 0.4765, 0.4943, 0.455], ["In", 0.7526, 0.7768, 0.4633], ["As", 0.1097, 0.3855, 0.4046], ["As", 0.3807, 0.137, 0.4042], ["As", 0.123, 0.8722, 0.4111], ["As", 0.388, 0.6273, 0.4053], ["As", 0.6174, 0.3832, 0.4105], ["As", 0.8911, 0.1298, 0.4042], ["As", 0.6248, 0.8646, 0.402], ["As", 0.8799, 0.6471, 0.4085], ["Ga", 0.0055, 0.2531, 0.3592], ["In", 0.2471, 0.0009, 0.3614], ["Ga", 0.0048, 0.751, 0.3619], ["In", 0.2507, 0.5031, 0.3599], ["Ga", 0.5065, 0.2566, 0.3611], ["In", 0.7538, 0.0029, 0.3599], ["Ga", 0.5035, 0.7466, 0.3587], ["In", 0.753, 0.5092, 0.3628], ["As", 0.1151, 0.125, 0.3151], ["As", 0.385, 0.375, 0.3151], ["As", 0.1151, 0.625, 0.3151], ["As", 0.385, 0.875, 0.3151], ["As", 0.6151, 0.125, 0.3151], ["As", 0.885, 0.375, 0.3151], ["As", 0.6151, 0.625, 0.3151], ["As", 0.885, 0.875, 0.3151], ["Ga", 0.0, 0.0, 0.27], ["In", 0.25, 0.25, 0.27], ["Ga", 0.0, 0.5, 0.27], ["In", 0.25, 0.75, 0.27], ["Ga", 0.5, 0.0, 0.27], ["In", 0.75, 0.25, 0.27], ["Ga", 0.5, 0.5, 0.27], ["In", 0.75, 0.75, 0.27], ["As", 0.1151, 0.375, 0.225], ["As", 0.385, 0.125, 0.225], ["As", 0.1151, 0.875, 0.225], ["As", 0.385, 0.625, 0.225], ["As", 0.6151, 0.375, 0.225], ["As", 0.885, 0.125, 0.225], ["As", 0.6151, 0.875, 0.225], ["As", 0.885, 0.625, 0.225], ["Ga", 0.0, 0.25, 0.18], ["In", 0.25, 0.0, 0.18], ["Ga", 0.0, 0.75, 0.18], ["In", 0.25, 0.5, 0.18], ["Ga", 0.5, 0.25, 0.18], ["In", 0.75, 0.0, 0.18], ["Ga", 0.5, 0.75, 0.18], ["In", 0.75, 0.5, 0.18], ["As", 0.1151, 0.125, 0.135], ["As", 0.385, 0.375, 0.135], ["As", 0.1151, 0.625, 0.135], ["As", 0.385, 0.875, 0.135], ["As", 0.6151, 0.125, 0.135], ["As", 0.885, 0.375, 0.135], ["As", 0.6151, 0.625, 0.135], ["As", 0.885, 0.875, 0.135], ["Ga", 0.0084, 0.9932, 0.0919], ["In", 0.2414, 0.2569, 0.0891], ["Ga", 0.0007, 0.5016, 0.0896], ["In", 0.2575, 0.743, 0.0924], ["Ga", 0.5058, 0.0038, 0.0896], ["In", 0.7512, 0.247, 0.0893], ["Ga", 0.5043, 0.5019, 0.0891], ["In", 0.7569, 0.7411, 0.0879], ["As", 0.1031, 0.3767, 0.0445], ["As", 0.3858, 0.1318, 0.0441], ["As", 0.1322, 0.8725, 0.048], ["As", 0.3855, 0.6248, 0.0444], ["As", 0.6352, 0.3861, 0.0417], ["As", 0.8942, 0.1154, 0.0477], ["As", 0.6331, 0.8855, 0.0454], ["As", 0.8922, 0.6164, 0.0384], ["Ga", 0.9975, 0.2263, 0.996], ["In", 0.2701, 0.989, 0.9995], ["Ga", 0.0344, 0.7386, 0.0008], ["In", 0.2384, 0.5051, 0.0008], ["Ga", 0.4713, 0.2999, 0.0112], ["In", 0.8097, 0.9623, 0.9985], ["Ga", 0.5036, 0.7645, 0.0084], ["In", 0.8009, 0.4562, 0.9866], ["O", 0.0754, 0.1186, 0.7989], ["O", 0.8092, 0.4107, 0.6988], ["O", 0.3617, 0.4685, 0.749], ["Sc", 0.4938, 0.2144, 0.6686], ["Sc", 0.7768, 0.5642, 0.673], ["Si", 0.1146, 0.2557, 0.6847], ["O", 0.3033, 0.6744, 0.5068], ["O", 0.8145, 0.0621, 0.6393], ["O", 0.139, 0.1511, 0.6545], ["O", 0.0306, 0.9708, 0.5874], ["Sc", 0.4531, 0.9109, 0.6144], ["Sc", 0.105, 0.3784, 0.85], ["O", 0.3685, 0.9277, 0.7417], ["Sc", 0.7446, 0.0317, 0.502], ["O", 0.6739, 0.8653, 0.5157], ["O", 0.9256, 0.8424, 0.6777], ["Si", 0.6679, 0.6652, 0.9349], ["O", 0.2626, 0.7172, 0.5856], ["O", 0.8534, 0.7559, 0.5652], ["O", 0.4157, 0.8741, 0.9777], ["Sc", 0.6853, 0.7986, 0.5751], ["O", 0.0134, 0.225, 0.5517], ["O", 0.2801, 0.7597, 0.7999], ["Sc", 0.8362, 0.1698, 0.9207], ["Sc", 0.397, 0.6829, 0.8829], ["Sc", 0.8308, 0.5837, 0.5844], ["O", 0.7419, 0.9349, 0.8618], ["O", 0.1783, 0.4816, 0.5582], ["Sc", 0.0132, 0.6053, 0.7546], ["O", 0.7422, 0.5504, 0.9385], ["O", 0.8165, 0.0182, 0.5587], ["O", 0.913, 0.6347, 0.635], ["Si", 0.3666, 0.136, 0.8957], ["O", 0.8814, 0.9242, 0.4814], ["Sc", 0.1235, 0.72, 0.8207], ["O", 0.4461, 0.3793, 0.6695], ["Si", 0.9074, 0.3449, 0.7246], ["O", 0.4077, 0.0765, 0.633], ["O", 0.9157, 0.3833, 0.4788], ["O", 0.2084, 0.096, 0.5555], ["O", 0.8075, 0.9975, 0.7211], ["O", 0.1678, 0.9558, 0.9486], ["O", 0.5419, 0.0748, 0.5571], ["Sc", 0.2052, 0.9077, 0.8833], ["Sc", 0.9431, 0.882, 0.5446], ["O", 0.8418, 0.2609, 0.7576], ["O", 0.7068, 0.737, 0.6384], ["O", 0.9677, 0.0865, 0.9565], ["O", 0.3913, 0.3916, 0.979], ["Si", 0.7491, 0.9585, 0.8119], ["Sc", 0.1941, 0.9152, 0.5746], ["Sc", 0.2418, 0.0314, 0.675], ["O", 0.9274, 0.3911, 0.83], ["O", 0.2628, 0.8982, 0.6375], ["O", 0.8813, 0.3019, 0.9663], ["Si", 0.4469, 0.9225, 0.9317], ["Sc", 0.7066, 0.1234, 0.7406], ["O", 0.7402, 0.614, 0.4853], ["O", 0.6458, 0.2227, 0.6972], ["Sc", 0.1555, 0.5807, 0.9112], ["O", 0.3387, 0.5904, 0.927], ["O", 0.5266, 0.3969, 0.8949], ["O", 0.3037, 0.2479, 0.917], ["O", 0.3974, 0.5115, 0.5805], ["O", 0.361, 0.9527, 0.5627], ["O", 0.0054, 0.4306, 0.7431], ["Sc", 0.8122, 0.2543, 0.8204], ["Si", 0.1187, 0.1634, 0.5269], ["O", 0.0237, 0.9478, 0.8947], ["Sc", 0.2645, 0.7214, 0.646], ["O", 0.1001, 0.814, 0.5349], ["O", 0.6224, 0.8372, 0.7003], ["O", 0.1924, 0.723, 0.8783], ["O", 0.1598, 0.2304, 0.7325], ["Si", 0.7108, 0.9053, 0.9082], ["O", 0.4575, 0.5869, 0.8356], ["O", 0.3741, 0.3961, 0.4797], ["Si", 0.5884, 0.2763, 0.8805], ["O", 0.1442, 0.2118, 0.9743], ["O", 0.6567, 0.8781, 0.7903], ["Sc", 0.9301, 0.1057, 0.5974], ["Sc", 0.9658, 0.9165, 0.7349], ["O", 0.7478, 0.4716, 0.6245], ["Sc", 0.6102, 0.5188, 0.8584], ["O", 0.466, 0.7616, 0.6495], ["Sc", 0.7336, 0.3097, 0.6452], ["O", 0.3738, 0.8521, 0.8985], ["O", 0.9761, 0.2697, 0.6894], ["O", 0.776, 0.1977, 0.5032], ["O", 0.8073, 0.2408, 0.5944], ["Sc", 0.8154, 0.3272, 0.5415], ["O", 0.4804, 0.1876, 0.874], ["O", 0.9631, 0.868, 0.972], ["O", 0.9196, 0.4598, 0.5599], ["O", 0.1958, 0.31, 0.8004], ["O", 0.775, 0.5472, 0.8508], ["O", 0.5735, 0.6497, 0.8981], ["O", 0.589, 0.0434, 0.4776], ["O", 0.8855, 0.9372, 0.8001], ["Sc", 0.3581, 0.6123, 0.7852], ["Si", 0.972, 0.7116, 0.6703], ["O", 0.4078, 0.0556, 0.9348], ["O", 0.4623, 0.686, 0.746], ["O", 0.1077, 0.7047, 0.67], ["O", 0.1854, 0.2783, 0.5081], ["Si", 0.6558, 0.5569, 0.5182], ["O", 0.172, 0.5655, 0.778], ["O", 0.6882, 0.4261, 0.5262], ["O", 0.1882, 0.4183, 0.9451], ["Sc", 0.9917, 0.0223, 0.8382], ["O", 0.7314, 0.0958, 0.803], ["Sc", 0.6772, 0.0944, 0.5961], ["O", 0.3262, 0.5719, 0.6654], ["Si", 0.3993, 0.0645, 0.7468], ["O", 0.7462, 0.7781, 0.923], ["Sc", 0.322, 0.4238, 0.6323], ["O", 0.6793, 0.2264, 0.9125], ["O", 0.6322, 0.9372, 0.6189], ["O", 0.3377, 0.2936, 0.5868], ["O", 0.7715, 0.0014, 0.937], ["O", 0.5981, 0.2287, 0.6211], ["O", 0.0891, 0.2694, 0.8953], ["O", 0.4058, 0.9016, 0.4716], ["O", 0.279, 0.0604, 0.8709], ["O", 0.5767, 0.9147, 0.9187], ["O", 0.0108, 0.5302, 0.88], ["O", 0.124, 0.6398, 0.9713], ["Sc", 0.3228, 0.4038, 0.5417], ["Si", 0.1809, 0.1843, 0.7796], ["Sc", 0.5043, 0.9356, 0.5223], ["Sc", 0.5311, 0.8447, 0.7517], ["O", 0.9603, 0.6189, 0.8118], ["Sc", 0.1593, 0.6527, 0.5362], ["O", 0.1288, 0.903, 0.8274], ["O", 0.0676, 0.5568, 0.4937], ["O", 0.0756, 0.0804, 0.4905], ["Sc", 0.2022, 0.4163, 0.7466], ["Sc", 0.38, 0.1289, 0.5765], ["O", 0.3651, 0.1327, 0.706], ["Si", 0.9087, 0.5251, 0.8447], ["Sc", 0.3635, 0.4267, 0.916], ["Si", 0.0287, 0.9674, 0.9437], ["O", 0.9076, 0.6456, 0.7094], ["O", 0.6657, 0.6259, 0.5616], ["Si", 0.5926, 0.7351, 0.6674], ["O", 0.6585, 0.3232, 0.8404], ["O", 0.1863, 0.3716, 0.6768], ["O", 0.5106, 0.8007, 0.5658], ["O", 0.5224, 0.5713, 0.5029], ["Si", 0.1723, 0.2825, 0.9336], ["O", 0.5339, 0.0627, 0.7541], ["O", 0.1272, 0.9747, 0.722], ["O", 0.2367, 0.465, 0.871], ["O", 0.2957, 0.1013, 0.7801], ["Sc", 0.417, 0.6602, 0.5542], ["Sc", 0.4508, 0.5329, 0.7022], ["O", 0.8879, 0.154, 0.8632], ["Sc", 0.0518, 0.4086, 0.5282], ["O", 0.6067, 0.6063, 0.6868], ["Sc", 0.2092, 0.8981, 0.7702], ["Sc", 0.767, 0.9208, 0.6666], ["O", 0.6022, 0.6883, 0.977], ["O", 0.0626, 0.7837, 0.7623]]}, "structure_after_r2scan": {"lattice_angstrom": [[11.782, 0.0, 0.0], [0.0, 11.782, 0.0], [0.0, 0.0, 32.721]], "sites_fractional": [["Ga", 0.9858, 0.9938, 0.4529], ["In", 0.2534, 0.2776, 0.4482], ["Ga", 0.9713, 0.5026, 0.4488], ["In", 0.2852, 0.7709, 0.4529], ["Ga", 0.4903, 0.988, 0.4359], ["In", 0.7782, 0.2789, 0.4483], ["Ga", 0.4666, 0.4885, 0.4548], ["In", 0.7428, 0.774, 0.4642], ["As", 0.1041, 0.3816, 0.4037], ["As", 0.3758, 0.1346, 0.4039], ["As", 0.1146, 0.8685, 0.4115], ["As", 0.3848, 0.6251, 0.4048], ["As", 0.6101, 0.3791, 0.4102], ["As", 0.8872, 0.1264, 0.4043], ["As", 0.6193, 0.8605, 0.4017], ["As", 0.8739, 0.6459, 0.4085], ["Ga", 0.0017, 0.2488, 0.3591], ["In", 0.2424, 0.9966, 0.3621], ["Ga", 0.0008, 0.748, 0.3618], ["In", 0.2477, 0.5001, 0.3602], ["Ga", 0.5029, 0.2537, 0.3609], ["In", 0.7502, 0.9995, 0.3605], ["Ga", 0.5, 0.7437, 0.3584], ["In", 0.7487, 0.506, 0.3636], ["As", 0.1151, 0.125, 0.3151], ["As", 0.385, 0.375, 0.3151], ["As", 0.1151, 0.625, 0.3151], ["As", 0.385, 0.875, 0.3151], ["As", 0.6151, 0.125, 0.3151], ["As", 0.885, 0.375, 0.3151], ["As", 0.6151, 0.625, 0.3151], ["As", 0.885, 0.875, 0.3151], ["Ga", 0.0, 0.0, 0.27], ["In", 0.25, 0.25, 0.27], ["Ga", 0.0, 0.5, 0.27], ["In", 0.25, 0.75, 0.27], ["Ga", 0.5, 0.0, 0.27], ["In", 0.75, 0.25, 0.27], ["Ga", 0.5, 0.5, 0.27], ["In", 0.75, 0.75, 0.27], ["As", 0.1151, 0.375, 0.225], ["As", 0.385, 0.125, 0.225], ["As", 0.1151, 0.875, 0.225], ["As", 0.385, 0.625, 0.225], ["As", 0.6151, 0.375, 0.225], ["As", 0.885, 0.125, 0.225], ["As", 0.6151, 0.875, 0.225], ["As", 0.885, 0.625, 0.225], ["Ga", 0.0, 0.25, 0.18], ["In", 0.25, 0.0, 0.18], ["Ga", 0.0, 0.75, 0.18], ["In", 0.25, 0.5, 0.18], ["Ga", 0.5, 0.25, 0.18], ["In", 0.75, 0.0, 0.18], ["Ga", 0.5, 0.75, 0.18], ["In", 0.75, 0.5, 0.18], ["As", 0.1151, 0.125, 0.135], ["As", 0.385, 0.375, 0.135], ["As", 0.1151, 0.625, 0.135], ["As", 0.385, 0.875, 0.135], ["As", 0.6151, 0.125, 0.135], ["As", 0.885, 0.375, 0.135], ["As", 0.6151, 0.625, 0.135], ["As", 0.885, 0.875, 0.135], ["Ga", 0.0044, 0.9953, 0.0913], ["In", 0.2426, 0.2553, 0.0889], ["Ga", 0.998, 0.5024, 0.0896], ["In", 0.2527, 0.7474, 0.0915], ["Ga", 0.5028, 0.0046, 0.0895], ["In", 0.7481, 0.2484, 0.0891], ["Ga", 0.5015, 0.5026, 0.0893], ["In", 0.7524, 0.7446, 0.0878], ["As", 0.107, 0.3816, 0.0445], ["As", 0.3798, 0.1276, 0.0423], ["As", 0.1224, 0.8725, 0.0462], ["As", 0.3795, 0.6224, 0.0449], ["As", 0.6255, 0.3845, 0.0413], ["As", 0.8856, 0.1138, 0.0471], ["As", 0.6277, 0.8875, 0.0447], ["As", 0.8819, 0.6122, 0.0392], ["Ga", 0.9896, 0.2431, 0.0018], ["In", 0.2505, 0.9964, 0.9962], ["Ga", 0.0218, 0.7315, 0.0015], ["In", 0.2394, 0.5086, 0.996], ["Ga", 0.462, 0.2961, 0.0098], ["In", 0.801, 0.9621, 0.9957], ["Ga", 0.494, 0.7644, 0.01], ["In", 0.7854, 0.4553, 0.9864], ["O", 0.0194, 0.1046, 0.7975], ["O", 0.773, 0.4312, 0.7105], ["O", 0.3241, 0.4513, 0.7484], ["Sc", 0.4881, 0.1994, 0.6723], ["Sc", 0.7507, 0.5662, 0.6747], ["Si", 0.0588, 0.2455, 0.68], ["O", 0.2924, 0.6691, 0.505], ["O", 0.7913, 0.057, 0.6418], ["O", 0.0463, 0.1373, 0.65], ["O", 0.0245, 0.961, 0.5945], ["Sc", 0.4364, 0.9034, 0.6156], ["Sc", 0.0782, 0.3632, 0.8489], ["O", 0.3385, 0.9128, 0.7417], ["Sc", 0.7346, 0.0253, 0.5045], ["O", 0.6631, 0.8575, 0.5169], ["O", 0.9073, 0.8421, 0.668], ["Si", 0.6473, 0.6601, 0.934], ["O", 0.2509, 0.7028, 0.5828], ["O", 0.84, 0.7479, 0.5686], ["O", 0.3969, 0.8651, 0.9795], ["Sc", 0.6686, 0.7857, 0.575], ["O", 0.0011, 0.2192, 0.5515], ["O", 0.2529, 0.7437, 0.7996], ["Sc", 0.8222, 0.1634, 0.9222], ["Sc", 0.3673, 0.6693, 0.8849], ["Sc", 0.8191, 0.5718, 0.5863], ["O", 0.7033, 0.9332, 0.8593], ["O", 0.1668, 0.4758, 0.5557], ["Sc", 0.9843, 0.5965, 0.7564], ["O", 0.7254, 0.548, 0.9383], ["O", 0.8097, 0.0105, 0.5608], ["O", 0.8964, 0.6197, 0.6385], ["Si", 0.3444, 0.1216, 0.8959], ["O", 0.8699, 0.9171, 0.4828], ["Sc", 0.0992, 0.7, 0.8224], ["O", 0.4189, 0.3592, 0.6711], ["Si", 0.8755, 0.3524, 0.7256], ["O", 0.426, 0.0702, 0.632], ["O", 0.9079, 0.3772, 0.4767], ["O", 0.1967, 0.0897, 0.5565], ["O", 0.7812, 0.9671, 0.7205], ["O", 0.1469, 0.9463, 0.9464], ["O", 0.538, 0.0735, 0.5537], ["Sc", 0.1825, 0.8963, 0.8823], ["Sc", 0.9297, 0.8764, 0.5495], ["O", 0.8303, 0.2549, 0.7577], ["O", 0.682, 0.724, 0.6402], ["O", 0.9427, 0.0687, 0.9553], ["O", 0.3783, 0.3824, 0.9769], ["Si", 0.7109, 0.9476, 0.809], ["Sc", 0.1848, 0.9103, 0.5723], ["Sc", 0.1168, 0.9778, 0.6646], ["O", 0.9009, 0.3779, 0.8309], ["O", 0.2367, 0.8846, 0.6324], ["O", 0.8725, 0.3023, 0.9682], ["Si", 0.422, 0.9102, 0.9332], ["Sc", 0.7306, 0.1208, 0.7353], ["O", 0.7259, 0.6093, 0.4837], ["O", 0.6491, 0.2147, 0.6972], ["Sc", 0.1277, 0.5639, 0.912], ["O", 0.3116, 0.572, 0.9295], ["O", 0.5039, 0.3822, 0.8947], ["O", 0.2783, 0.2337, 0.9155], ["O", 0.3831, 0.4993, 0.5803], ["O", 0.355, 0.9504, 0.563], ["O", 0.983, 0.4274, 0.7414], ["Sc", 0.79, 0.2386, 0.8212], ["Si", 0.1072, 0.1567, 0.5278], ["O", 0.9998, 0.9288, 0.8938], ["Sc", 0.2507, 0.7083, 0.6428], ["O", 0.0845, 0.8092, 0.5353], ["O", 0.584, 0.8235, 0.7001], ["O", 0.1741, 0.7063, 0.8792], ["O", 0.0889, 0.2169, 0.7287], ["Si", 0.6828, 0.9014, 0.9065], ["O", 0.4258, 0.5711, 0.8381], ["O", 0.3629, 0.3902, 0.4785], ["Si", 0.5706, 0.2616, 0.8832], ["O", 0.1226, 0.1954, 0.974], ["O", 0.6095, 0.8771, 0.7882], ["Sc", 0.9191, 0.1033, 0.6023], ["Sc", 0.9181, 0.8673, 0.7369], ["O", 0.7382, 0.4644, 0.6278], ["Sc", 0.5815, 0.5078, 0.8597], ["O", 0.4393, 0.7464, 0.6466], ["Sc", 0.727, 0.3008, 0.6462], ["O", 0.3494, 0.8384, 0.9003], ["O", 0.9217, 0.2866, 0.6837], ["O", 0.7714, 0.1896, 0.5021], ["O", 0.7963, 0.2317, 0.5944], ["Sc", 0.807, 0.3163, 0.5415], ["O", 0.4639, 0.1702, 0.8779], ["O", 0.9452, 0.8544, 0.9716], ["O", 0.9075, 0.4518, 0.5593], ["O", 0.1515, 0.2884, 0.7962], ["O", 0.7466, 0.5321, 0.8521], ["O", 0.5473, 0.6366, 0.8995], ["O", 0.5842, 0.0349, 0.4761], ["O", 0.8452, 0.9099, 0.7994], ["Sc", 0.3244, 0.5905, 0.7865], ["Si", 0.955, 0.7112, 0.6683], ["O", 0.3753, 0.0421, 0.9368], ["O", 0.4295, 0.6617, 0.7463], ["O", 0.0909, 0.7074, 0.6684], ["O", 0.1734, 0.27, 0.5072], ["Si", 0.6465, 0.5471, 0.5172], ["O", 0.1414, 0.5479, 0.7807], ["O", 0.6813, 0.4161, 0.5231], ["O", 0.1661, 0.4029, 0.9454], ["Sc", 0.9543, 0.9976, 0.8376], ["O", 0.7087, 0.0845, 0.7967], ["Sc", 0.6615, 0.0897, 0.5973], ["O", 0.3007, 0.5541, 0.6643], ["Si", 0.3195, 0.0483, 0.7288], ["O", 0.7202, 0.7722, 0.9181], ["Sc", 0.3006, 0.4045, 0.6317], ["O", 0.6624, 0.2218, 0.9166], ["O", 0.6179, 0.9239, 0.6164], ["O", 0.3214, 0.283, 0.5855], ["O", 0.7478, 0.9944, 0.9349], ["O", 0.591, 0.2276, 0.6228], ["O", 0.0621, 0.257, 0.8956], ["O", 0.398, 0.8976, 0.4705], ["O", 0.2624, 0.0461, 0.8688], ["O", 0.5503, 0.9106, 0.9189], ["O", 0.9839, 0.5174, 0.8807], ["O", 0.1075, 0.6313, 0.971], ["Sc", 0.3111, 0.395, 0.5409], ["Si", 0.1206, 0.1661, 0.7741], ["Sc", 0.4951, 0.9296, 0.5221], ["Sc", 0.4876, 0.8206, 0.7506], ["O", 0.9295, 0.6052, 0.8132], ["Sc", 0.1471, 0.6469, 0.5342], ["O", 0.101, 0.8902, 0.8274], ["O", 0.0568, 0.5508, 0.4921], ["O", 0.0651, 0.0702, 0.4922], ["Sc", 0.1657, 0.3992, 0.7455], ["Sc", 0.3772, 0.1225, 0.5777], ["O", 0.2416, 0.0614, 0.689], ["Si", 0.8803, 0.5113, 0.846], ["Sc", 0.3395, 0.4097, 0.9143], ["Si", 0.0074, 0.9534, 0.9424], ["O", 0.8883, 0.6722, 0.7122], ["O", 0.6572, 0.6123, 0.5613], ["Si", 0.563, 0.7204, 0.6672], ["O", 0.6385, 0.3014, 0.8419], ["O", 0.151, 0.3449, 0.6718], ["O", 0.4954, 0.7901, 0.5646], ["O", 0.5117, 0.5613, 0.5033], ["Si", 0.1478, 0.2685, 0.9334], ["O", 0.4359, 0.1156, 0.7251], ["O", 0.0642, 0.9397, 0.7233], ["O", 0.2096, 0.4495, 0.8704], ["O", 0.23, 0.0802, 0.7686], ["Sc", 0.4036, 0.6489, 0.5537], ["Sc", 0.4217, 0.5125, 0.7028], ["O", 0.8585, 0.1361, 0.8637], ["Sc", 0.0399, 0.402, 0.5269], ["O", 0.575, 0.5923, 0.686], ["Sc", 0.1737, 0.8813, 0.7699], ["Sc", 0.7421, 0.9084, 0.6636], ["O", 0.5875, 0.6877, 0.9767], ["O", 0.0389, 0.7599, 0.7671]]}, "definitions": "The barrier for holes is the channel's valence edge less the insulator's, and that for electrons is the insulator's conduction edge less the channel's. By our own rule, the glass's valence edge passes over one filled level for every 20 anions, which in oxides usually puts it 0.2 to 0.7 eV under the highest, and with nitrogen can put it further. Its conduction edge passes over up to as many empty levels that are spread over fewer than ten atoms.", "run_times": ["r²SCAN and HSE06 on the channel's crystal in our DFT code (8 atoms): 279 s on 16 vCPUs (AMD EPYC).", "melt, quench and vibrations of the glass with PET-MAD, 6 runs (106 atoms): 912 to 1,011 s each on 4 vCPUs (Intel Xeon).", "r²SCAN relaxation of the glass in our DFT code, 6 runs (106 atoms): 208 to 504 s each on 16 vCPUs (AMD EPYC, Intel Xeon).", "levels of the glass in our DFT code, once with HSE06 and twice with dielectric-dependent PBE0, 6 runs (106 atoms): 251 to 939 s each on 16 vCPUs (AMD EPYC, Intel Xeon).", "melt and quench of the insulator on the channel with PET-MAD, 10 runs (251 atoms): 614 to 1,369 s each on 16 vCPUs (AMD EPYC, Intel Xeon).", "r²SCAN relaxation of the stack in our DFT code, 10 runs (251 atoms): 253 to 1,105 s each on 16 vCPUs (AMD EPYC, Intel Xeon)."]}